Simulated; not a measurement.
{"property": "XPS core-level shifts at a defect", "host": "rock-salt MgO", "formula": "MgO", "space_group": "Fm-3m", "defect": "Li on a site of Mg", "symbol": "Li_Mg(-1)", "charge": -1, "series": ["Core-level shifts of the host's atoms around a guest on a site of Mg in rock-salt MgO"], "method": "Every value is calculated by DFT, and not measured, in the plane-wave PAW program VASP 6.6.1. The cell has 160 sites, on a lattice from r²SCAN in our DFT code, with one mean-value k-point, a cutoff of 410 eV and the PAW files Li_GW, Mg_GW and O. The start is the lowest state of this charge in an earlier search of many sites, shapes and spins, in r²SCAN and HSE06. Its relaxation is in the meta-GGA r²SCAN, as a closed shell. That state's bonds, charges and core levels are used to choose at most three atoms, within 5.5 Å of the defect. On that structure, r²SCAN, the screened hybrid HSE06 and the GGA PBEsol give each one's binding energy as the difference of two total energies (ΔSCF), without and with a whole core hole. Its electron leaves the cell, the valence electrons relax, and the atoms and the other core electrons are held. The hole has no spin, and there is no spin–orbit coupling. Such an energy holds a constant of the PAW file, so only its shift is given, from a reference in the same supercell. Our own code aligns each cell with the perfect one by its far atoms' core levels, and takes out the potential of a charged defect's images, as Kumagai and Oba's point charges (Phys. Rev. B 89, 195205) in the crystal's calculated static permittivity. Bader charges are from critic2, with the smooth valence density summed in the whole density's basins, so they can differ from all-electron ones. The warm-ups start from neutral atoms' density, which in a charged cell draws a harmless warning from VASP's mixer (BRMIX).", "definitions": "A positive shift is to a higher binding energy. It's that between two peaks of one sample, with one Fermi level, in the limit of few defects. A defect that moves the Fermi level also moves all the peaks together, which isn't counted. A charged defect's own potential is counted, with no screening by free carriers or by a nearby defect of the other sign. The initial-state part is from the Kohn–Sham core level in the ground state, and the screening part is the rest, which is negative where the electrons screen the hole better than at the reference. The final state is the one that an SCF with a closed shell reached, and there are no satellites, widths or intensities. Few atoms lie beside a dilute defect, so a shift doesn't show that its peak could be seen. A small v is a vacancy.", "lab_check": "This method missed its lab check, whose mark was a mean miss of 25%. On 36 shifts of a host's atom with one or two known bonds changed, r²SCAN's mean miss was 0.63 eV, or 56% of the measured shifts' mean size (59% in HSE06 and 52% in PBEsol). Of the 34 that were measured at 0.3 eV or more, it gave 33 the right sign and 1 almost no shift, but it gave the smaller shift of Si–H in silicon the wrong sign. All are lines of O, C, Si, Ge or As, so no metal's line was checked, and none was measured at a lone defect in a bulk crystal. They are of the same bond at a surface, at an interface or in a film, where its strain, screening and charge differ. Our shift was too large in 13 of the 14 where our defect was charged (mostly O–H), and too small in 15 of the 22 where it was neutral. On 6 shifts between two forms of a guest, mostly in heavily doped or implanted samples, r²SCAN's mean miss was 2.55 eV (89%), with every sign right. Most of that miss is from two shifts in SiO₂ between forms of opposite charge, which it made about 2.5 times too large.", "known_error": "In our tests in r²SCAN, a cell about twice as large moved 35 shifts at 16 charged defects by a mean 0.02 eV (1.5% of their mean size) and at most 0.08, and 12 shifts at 6 neutral ones by a mean 0.04 eV (6%) and at most 0.15, at a deep defect in silicon. A cutoff of 600 eV with harder PAW files for the light elements moved 20 shifts by a mean 0.01 eV (0.7%). Like atoms' core levels in the perfect cells differ by up to 0.04 eV, and mostly by under 0.01, so a shift of under 0.1 eV means little. Searching 61 defects again, with three times the random moves, found a lower state at 7 of their 183 stable charges (4%).", "notes": ["Li's own line isn't given, as this defect is the reference for Li's other forms in this crystal.", "In our test on one pair of gas molecules, the frozen core of this PAW file for Mg made the Mg 2p shift 13% larger than all-electron ΔSCF's in PySCF."], "lines": [{"line": "O 1s", "atom": "O3", "which": "the O whose bonds the defect changes most, or one of several such, which is on or near a site of its own, 2.2 Å from the nearest part of the defect", "neighbours_in_r²SCAN": "5 Mg at 2.04 to 2.07 Å and 1 Li at 2.16 Å", "Bader_charge_in_r²SCAN_e": -1.66, "against": "the line of O in the perfect crystal", "shift_eV": {"r²SCAN": -0.76, "HSE06": -0.75, "PBEsol": -0.73}, "agreement_between_methods": "The three methods agree on the sign. They span 0.03 eV, or 4% of their mean size.", "parts_in_r²SCAN_eV": {"initial_state": -0.78, "screening": 0.02}, "alignment_and_images_included_in_r²SCAN_eV": -0.41, "reference_sites_in_r²SCAN": [{"neighbours": "6 Mg at 2.10 Å", "Bader_charge_e": -1.67}]}, {"line": "Mg 2p", "atom": "Mg17", "which": "of the Mg at and around the defect, the one with the largest initial-state shift, which is on or near a site of its own, 4.2 Å from the nearest part of the defect", "neighbours_in_r²SCAN": "6 O at 2.04 to 2.11 Å", "Bader_charge_in_r²SCAN_e": 1.66, "against": "the line of Mg in the perfect crystal", "shift_eV": {"r²SCAN": -0.46, "HSE06": -0.46, "PBEsol": -0.45}, "agreement_between_methods": "The three methods agree on the sign. They span 0.01 eV, or 2% of their mean size.", "parts_in_r²SCAN_eV": {"initial_state": -0.45, "screening": -0.01}, "alignment_and_images_included_in_r²SCAN_eV": -0.39, "reference_sites_in_r²SCAN": [{"neighbours": "6 O at 2.10 Å", "Bader_charge_e": 1.67}]}], "structure_in_r²SCAN": {"shape": "One Li lies on a 6-fold site of Mg, with 6 O at 2.16 Å.", "largest_force_eV_per_Å": 0.02, "triplet_above_the_closed_shell_at_this_structure_and_k_point_eV": 6.15, "nearest_and_most_shifted_atoms": {"columns": "atom, x, y and z (Å from the defect's middle), Bader charge (e), and initial-state shift (eV; Mg 2p and O 1s) from its own site in the perfect crystal, or for one of the defect's own atoms from its reference", "rows": ["Li1 0.000 0.000 0.000 +0.86 –", "O2 2.162 0.000 0.000 -1.66 -0.78", "O3 0.000 0.000 2.163 -1.66 -0.78", "O4 0.000 -2.163 0.000 -1.66 -0.78", "O5 0.000 2.163 0.000 -1.66 -0.78", "O6 -2.163 0.000 0.000 -1.66 -0.78", "O7 0.000 0.000 -2.163 -1.66 -0.78", "Mg8 2.069 0.000 2.070 +1.67 -0.43", "Mg9 2.069 0.000 -2.069 +1.67 -0.43", "Mg10 -2.069 0.000 -2.069 +1.67 -0.43", "Mg11 2.069 -2.070 0.000 +1.67 -0.43", "Mg12 2.069 2.070 0.000 +1.67 -0.43", "Mg13 -0.001 -2.070 2.069 +1.67 -0.43", "Mg14 -0.001 2.070 2.069 +1.67 -0.43", "Mg15 -2.070 -2.070 0.000 +1.67 -0.43", "Mg16 -2.070 0.000 2.069 +1.67 -0.43", "Mg17 -0.001 0.000 4.201 +1.66 -0.45", "Mg18 -4.202 0.000 -0.001 +1.66 -0.45"]}, "primitive_cell_Å": ["2.1019 -2.1019 0.0000", "-2.1019 0.0000 -2.1019", "2.1019 2.1019 0.0000"], "supercell_matrix": [[1, 4, 5], [-1, -2, 3], [3, -2, -1]], "nearest_image_Å": 12.6}, "run_times": ["r²SCAN relaxation in VASP, with core levels and a triplet's single point (160 atoms): 426 s on 16 vCPUs (AMD EPYC).", "r²SCAN relaxation of the perfect cell in VASP, with core levels and Bader charges (160 atoms): 262 s on 16 vCPUs (AMD EPYC).", "r²SCAN single point in VASP, and its Bader charges in critic2, 2 runs (160 atoms): 197 to 300 s each on 16 vCPUs (AMD EPYC, Intel Xeon).", "r²SCAN single points without a core hole and with each, in VASP, from a semilocal warm-up, 3 runs (160 atoms): 244 to 485 s each on 16 vCPUs (AMD EPYC, Intel Xeon).", "HSE06 single point without a core hole, in VASP, from a semilocal warm-up, 2 runs (160 atoms): 462 to 621 s each on 16 vCPUs (AMD EPYC).", "HSE06 single point with a core hole, in VASP, from a semilocal warm-up, 4 runs (160 atoms): 486 to 730 s each on 16 vCPUs (AMD EPYC, Intel Xeon).", "PBEsol single points without a core hole and with each, in VASP, from a semilocal warm-up, 3 runs (160 atoms): 115 to 216 s each on 16 vCPUs (AMD EPYC, Intel Xeon).", "PBEsol single point without a core hole, in VASP, from a semilocal warm-up (160 atoms): 59 s on 16 vCPUs (AMD EPYC)."]}